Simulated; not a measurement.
{"formula": "TbPt2In", "space_group": "P6_3/mmc", "property": "orbital make-up of the electronic states", "method": {"name": "r²SCAN, with Löwdin's projections of the states", "program": "our DFT code", "known_error": "In our tests on 61 crystals, our DFT code and VASP agreed within 0.05 eV on a centre and 1 point on a share nine times in ten, but another choice of orbitals often changes a share by 10 to 60% of itself, and typically moves a centre by 0.1 eV, or by 0.3 for an early metal's d and 0.7 for a metal's p."}, "notes": ["Our DFT code projects the states on free atoms' orbitals, made orthogonal by Löwdin's method, and our own script averages over energy, so counts and shares are approximate.", "A shell's centre is the mean energy of the middle 80% of its filled states, over all its element's atoms, and its marks are the means around their 10% and 90% points. Its count includes its share of the bonds, so a formally empty shell has one too.", "Energies are from the Fermi level, and states are counted down to −12 eV, or −17 for Tb 5d, In 5s and In 5p. A shell may have gaps between its marks, so its centre is a mean and needn't be a level. Weight in a distant band can pull a mark far out, and the centre too.", "Densities of states are of both spins, and are converged to about 5%, except beside narrow peaks and in dips. Those at the Fermi level are averaged over about 0.1 eV, so beside a steep edge they take in its tail.", "The rest of the states lies in shells that aren't named, such as most elements' outer s, or in no orbital, as between the atoms. Most metals' empty p shells aren't projected on, so their neighbours' counts and shares take in part of that weight.", "The d shell of Tb is wide enough to take in part of the neighbours' states, so its weight in the filled states and at the Fermi level can be too high.", "These states are calculated without spin–orbit coupling, which would split In 5p and Pt 5d.", "The remaining notes are on the crystal's structure and ground state.", "Tb is calculated as trivalent, with its 4f electrons held in the core, so their moment and levels are left out. Its PAW file is pslibrary's, regenerated with an added f projector that was set by agreement with VASP.", "The ground state's values with spin–orbit coupling are our DFT code's without it, plus the changes that VASP finds in r²SCAN, since our DFT code can't add it with our PAW files that hold 4f electrons in the core."], "caution": "The crystal's structure or ground state is in some doubt; see the notes after the results.", "values": {"filled_shells": {"Tb 5d": {"electrons_per_atom": 2.1, "centre_eV": -2.92, "lower_mark_eV": -6.0, "upper_mark_eV": -0.4}, "Pt 5d": {"electrons_per_atom": 9.0, "centre_eV": -3.26, "lower_mark_eV": -4.8, "upper_mark_eV": -1.7}, "In 5s": {"electrons_per_atom": 1.2, "centre_eV": -6.3, "lower_mark_eV": -8.3, "upper_mark_eV": -1.4}, "In 5p": {"electrons_per_atom": 2.1, "centre_eV": -3.53, "lower_mark_eV": -6.1, "upper_mark_eV": -0.5}}, "states_at_the_fermi_level_per_eV_per_atom": 0.5, "mean_states_per_eV_per_atom_in_ranges_from_the_fermi_level": {"−1.5 to 0 eV": 0.46, "−0.3 to 0 eV": 0.41, "0 to 0.3 eV": 0.55, "0 to 1.5 eV": 0.43}, "shares_at_the_fermi_level_percent": {"In 5p": 35, "Tb 5d": 28, "Pt 5d": 21, "In 5s": 2, "the rest": 14}, "states_at_the_fermi_level_per_eV_per_atom_of_its_element": {"Tb 5d": 0.56, "Pt 5d": 0.21, "In 5s": 0.048, "In 5p": 0.7}}, "structure": {"cell": {"a": 4.548, "c": 9.028}, "sites": [["Tb", "2c", "1/3", "2/3", 0.25], ["Pt", "4f", "1/3", "2/3", 0.5911], ["In", "2a", 0, 0, 0]], "relaxed_in": "r²SCAN", "starting_structure": "a calculated one from the Materials Project"}, "ground_state": {"method": "r²SCAN", "program": "our DFT code", "energy_above_hull_meV_per_atom": 0, "magnetic_order_without_4f_moments": "none"}, "notes_on_the_results": {"notes": ["Within 1.5 eV of the Fermi level the density of states, per eV and atom and averaged over about 0.1 eV, is highest (0.87) at the lower end of that range. Within 1.5 eV of the Fermi level it is lowest (0.17) at +0.90 eV.", "The remaining notes are on the crystal's structure and ground state.", "Learned potentials relaxed some other structures of this formula and put them higher, and DFT didn't calculate them, so one may still be lower."]}, "run_times": {"this_property": ["Our DFT code, r²SCAN single point with density of states (8 atoms, 324 k-points, 2,312-point k-mesh for the density of states): 36 s on 4 vCPUs (AMD EPYC)."]}}